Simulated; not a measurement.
{"material": "amorphous Pr₀.₇Be₀.₃O₁.₃₅ on InGaAs₂", "family": "amorphous insulators on silicon, germanium and other cubic channels", "design": {"channel": "InGaAs2", "host": "Pr", "guest": "Be", "share": 0.3, "nitrogen": 0}, "what": "one periodic stack of amorphous Pr₀.₇Be₀.₃O₁.₃₅ and InGaAs₂(001), with two interfaces", "formula": "Be18Ga24In24Pr42As40O93", "method": "A stack is periodic, with two abrupt interfaces on InGaAs₂(001), and has no native oxide, interlayer, hydrogen or fixed charge. Both of the channel's faces end in Ga and In. The insulator has just enough extra anions to take the electrons of the faces' cut bonds. The channel is an unstrained, ordered cell of eight atoms, and not a random alloy. The insulator was melted and quenched between the faces by the learned potential PET-MAD, with every mass set to 25 u, under restraints that keep the channel whole, its back bonds free of anions, the anions apart and the film unpolarised. Then r²SCAN relaxed it for up to about eight steps at one k-point, with the channel's inner planes held, and lined up the two sides by the potentials at their atoms. The insulator's edges are medians over 6 cells of the glass alone, which PET-MAD quenched and r²SCAN relaxed. They are from PBE0 with 1/ε∞ of exact exchange, in one snapshot of PET-MAD's zero-point and 300 K vibrations. The channel's edges are HSE06's at r²SCAN's lattice, with the valence edge raised as spin–orbit coupling raises r²SCAN's. The code is our DFT code, but for the channel's lattice and spin–orbit shift and the glass's ε∞, which are VASP's.", "check_against_measurements": {"summary": "This method failed its check, against internal photoemission from one group on 12 channels and photoemission from seven groups on silicon. Between channels, a change in the insulator's conduction edge over the channel's valence edge was 0.68 eV off (root mean square), where 0.5 was allowed and predicting no change gives 0.70. A change of insulator was 0.69 eV off for electrons, against 0.64, and 0.87 for holes, against 0.92. Without silica, both were about twice as far off as predicting no change. Against internal photoemission, the conduction edges of insulators other than silica lay 0.5 eV too low on silicon, on average, and 0.5 eV too high on germanium. Barriers for holes were 0.7 eV too high on average, and Al₂O₃'s and HfO₂'s on silicon 0.9 to 2.3 eV too high. Nine of the alloy channels weren't compared, SiGe among them. The channel's gap, which the barrier for electrons subtracts, is unchecked, as are the density, the permittivity and the bonds.", "properties": {}}, "known_limit": "Where our DFT code holds a lanthanide's 4f shell in the core, it uses pslibrary's PAW files with an added f projector. That projector was set by agreement with VASP, so a repeat in VASP isn't wholly independent.", "caveats": ["The potential feels no long-range field, and it sets where the ions near the interface end up, and so the interface's dipole. Melting eight pairs again in r²SCAN moved their mean barriers by up to 0.7 eV, and the standard errors leave that out.", "A stack has a gap if r²SCAN gives it over 0.3 eV at its one k-point. The others are averaged in, and the mean is unsound if they are the majority.", "The learned potential treated Pr as La. DFT has Pr with its 4f shell in the core, so the edges leave out any 4f levels.", "By our own rule, a cell is partly crystallised if its cations' strongest Bragg peak is over half a perfect crystal's. Glassy ones have 0.15 to 0.4 of it, and some lie between.", "The hybrid's gaps of these glasses can miss those of real films by about 2 eV either way. Silica's is 9.9 eV against a measured 8.9 (Afanas'ev and Stesmans, 2000)."], "this_stack": {"electron_barrier_ev": 2.733, "hole_barrier_ev": 2.221, "r2scan_gap_at_one_k_point_ev": 1.558}, "mean_of_all_stacks": {"electron_barrier_ev": 2.903, "hole_barrier_ev": 2.051, "percent_with_a_gap": 90.0}, "partly_crystallised": false, "strongest_bragg_peak_of_the_cations": 0.151, "mean_atom_of_the_channel_faces": {"bonds_to_insulator_anions": 2.188, "bonds_to_insulator_cations": 0.0, "bonds_along_the_face": 0.0, "share_with_under_four_bonds": 0.0}, "largest_force_left_ev_angstrom": 0.089, "quench_ps": 14.1, "structure_from_learned_potential": {"lattice_angstrom": [[11.782, 0.0, 0.0], [0.0, 11.782, 0.0], [0.0, 0.0, 33.154]], "sites_fractional": [["Ga", 0.9814, 0.013, 0.4361], ["In", 0.2603, 0.2574, 0.4424], ["Ga", 0.9808, 0.4887, 0.4478], ["In", 0.24, 0.7625, 0.4459], ["Ga", 0.4791, 0.9713, 0.4497], ["In", 0.7616, 0.2759, 0.4448], ["Ga", 0.4595, 0.5065, 0.446], ["In", 0.7896, 0.7743, 0.4492], ["As", 0.1046, 0.367, 0.402], ["As", 0.3928, 0.1209, 0.4029], ["As", 0.1093, 0.8819, 0.3996], ["As", 0.3659, 0.6315, 0.3985], ["As", 0.6046, 0.3872, 0.405], ["As", 0.8667, 0.1374, 0.3953], ["As", 0.6176, 0.8647, 0.4065], ["As", 0.8893, 0.6267, 0.402], ["Ga", 0.9971, 0.2486, 0.3536], ["In", 0.253, 0.002, 0.356], ["Ga", 0.0015, 0.7494, 0.3551], ["In", 0.2424, 0.4938, 0.3555], ["Ga", 0.5027, 0.2527, 0.3569], ["In", 0.7387, 0.9922, 0.3561], ["Ga", 0.4997, 0.7489, 0.357], ["In", 0.748, 0.501, 0.3572], ["As", 0.1151, 0.125, 0.3109], ["As", 0.385, 0.375, 0.3109], ["As", 0.1151, 0.625, 0.3109], ["As", 0.385, 0.875, 0.3109], ["As", 0.6151, 0.125, 0.3109], ["As", 0.885, 0.375, 0.3109], ["As", 0.6151, 0.625, 0.3109], ["As", 0.885, 0.875, 0.3109], ["Ga", 0.0, 0.0, 0.2665], ["In", 0.25, 0.25, 0.2665], ["Ga", 0.0, 0.5, 0.2665], ["In", 0.25, 0.75, 0.2665], ["Ga", 0.5, 0.0, 0.2665], ["In", 0.75, 0.25, 0.2665], ["Ga", 0.5, 0.5, 0.2665], ["In", 0.75, 0.75, 0.2665], ["As", 0.1151, 0.375, 0.2221], ["As", 0.385, 0.125, 0.2221], ["As", 0.1151, 0.875, 0.2221], ["As", 0.385, 0.625, 0.2221], ["As", 0.6151, 0.375, 0.2221], ["As", 0.885, 0.125, 0.2221], ["As", 0.6151, 0.875, 0.2221], ["As", 0.885, 0.625, 0.2221], ["Ga", 0.0, 0.25, 0.1777], ["In", 0.25, 0.0, 0.1777], ["Ga", 0.0, 0.75, 0.1777], ["In", 0.25, 0.5, 0.1777], ["Ga", 0.5, 0.25, 0.1777], ["In", 0.75, 0.0, 0.1777], ["Ga", 0.5, 0.75, 0.1777], ["In", 0.75, 0.5, 0.1777], ["As", 0.1151, 0.125, 0.1333], ["As", 0.385, 0.375, 0.1333], ["As", 0.1151, 0.625, 0.1333], ["As", 0.385, 0.875, 0.1333], ["As", 0.6151, 0.125, 0.1333], ["As", 0.885, 0.375, 0.1333], ["As", 0.6151, 0.625, 0.1333], ["As", 0.885, 0.875, 0.1333], ["Ga", 0.001, 0.0027, 0.0903], ["In", 0.2496, 0.2508, 0.0877], ["Ga", 0.0057, 0.4976, 0.0886], ["In", 0.2482, 0.7508, 0.0891], ["Ga", 0.5079, 0.9914, 0.0901], ["In", 0.7471, 0.2505, 0.0874], ["Ga", 0.4983, 0.4995, 0.0873], ["In", 0.7517, 0.748, 0.0874], ["As", 0.119, 0.3787, 0.0411], ["As", 0.3904, 0.1157, 0.0475], ["As", 0.1254, 0.8905, 0.0453], ["As", 0.3734, 0.6223, 0.0416], ["As", 0.6113, 0.3747, 0.0386], ["As", 0.8872, 0.1209, 0.0452], ["As", 0.624, 0.8784, 0.0426], ["As", 0.8979, 0.6242, 0.0409], ["Ga", 0.9913, 0.2516, 0.0015], ["In", 0.2841, 0.983, 0.9974], ["Ga", 0.0099, 0.7754, 0.001], ["In", 0.2394, 0.5104, 0.9909], ["Ga", 0.5228, 0.2053, 0.0014], ["In", 0.7739, 0.0027, 0.9917], ["Ga", 0.4813, 0.7642, 0.0035], ["In", 0.79, 0.4629, 0.0008], ["Pr", 0.5248, 0.0015, 0.9309], ["O", 0.7334, 0.5271, 0.9454], ["O", 0.5068, 0.3921, 0.6869], ["Pr", 0.0423, 0.9984, 0.9403], ["Pr", 0.7987, 0.9315, 0.7506], ["O", 0.1504, 0.357, 0.5644], ["Be", 0.1305, 0.6759, 0.9275], ["Be", 0.178, 0.7343, 0.5514], ["O", 0.9918, 0.466, 0.7822], ["Be", 0.1425, 0.8976, 0.5791], ["O", 0.6967, 0.2324, 0.5815], ["Pr", 0.4786, 0.2369, 0.5042], ["O", 0.227, 0.9272, 0.8306], ["O", 0.5217, 0.4001, 0.5446], ["Be", 0.5975, 0.4751, 0.6735], ["Pr", 0.2183, 0.7439, 0.6432], ["O", 0.8958, 0.448, 0.5879], ["O", 0.5024, 0.8656, 0.876], ["Pr", 0.263, 0.502, 0.5237], ["O", 0.9544, 0.1165, 0.7407], ["O", 0.0272, 0.1019, 0.4789], ["O", 0.9245, 0.767, 0.7654], ["O", 0.4108, 0.2248, 0.7526], ["Be", 0.0131, 0.8192, 0.7331], ["O", 0.0046, 0.6554, 0.6402], ["Pr", 0.595, 0.7079, 0.8519], ["O", 0.6495, 0.1316, 0.9807], ["O", 0.0768, 0.1953, 0.9599], ["Pr", 0.4185, 0.7735, 0.5269], ["Pr", 0.8572, 0.5428, 0.8848], ["Pr", 0.1406, 0.5355, 0.7412], ["O", 0.8943, 0.8656, 0.9801], ["O", 0.253, 0.2309, 0.5054], ["O", 0.5484, 0.6788, 0.9635], ["Be", 0.4604, 0.2604, 0.7926], ["Pr", 0.4047, 0.2457, 0.8893], ["O", 0.6083, 0.7867, 0.7214], ["Pr", 0.6561, 0.3629, 0.8284], ["Pr", 0.8787, 0.217, 0.6157], ["O", 0.0758, 0.1528, 0.6318], ["O", 0.3541, 0.8019, 0.6948], ["Pr", 0.3348, 0.5286, 0.8201], ["Pr", 0.9615, 0.6268, 0.5498], ["O", 0.8132, 0.7001, 0.5044], ["Pr", 0.7329, 0.4099, 0.5429], ["Be", 0.7586, 0.1737, 0.5381], ["O", 0.0686, 0.5017, 0.4943], ["Pr", 0.1273, 0.3579, 0.9206], ["O", 0.2381, 0.1505, 0.8018], ["O", 0.509, 0.033, 0.4992], ["O", 0.3753, 0.8626, 0.4648], ["Pr", 0.6042, 0.6932, 0.6071], ["O", 0.1197, 0.3695, 0.6988], ["O", 0.0148, 0.4147, 0.8646], ["Pr", 0.5892, 0.003, 0.5665], ["O", 0.2612, 0.0989, 0.7174], ["O", 0.6851, 0.9101, 0.9451], ["O", 0.7625, 0.7339, 0.894], ["O", 0.4495, 0.1872, 0.953], ["Be", 0.9337, 0.3178, 0.8499], ["Pr", 0.2427, 0.1812, 0.578], ["O", 0.4375, 0.616, 0.5699], ["Be", 0.0509, 0.0346, 0.609], ["Pr", 0.2776, 0.8428, 0.7614], ["Be", 0.3052, 0.0402, 0.8227], ["O", 0.6384, 0.4811, 0.6293], ["O", 0.2084, 0.6733, 0.7919], ["O", 0.8929, 0.212, 0.5439], ["Pr", 0.1491, 0.4477, 0.6272], ["O", 0.8175, 0.3242, 0.8685], ["Be", 0.2164, 0.2686, 0.8237], ["O", 0.8848, 0.3372, 0.9725], ["O", 0.322, 0.4178, 0.944], ["O", 0.4372, 0.35, 0.8247], ["O", 0.6463, 0.8339, 0.7976], ["Pr", 0.0856, 0.041, 0.6951], ["Pr", 0.3037, 0.8637, 0.8911], ["Pr", 0.6208, 0.2336, 0.7233], ["O", 0.9138, 0.0172, 0.6055], ["O", 0.1203, 0.5534, 0.9456], ["O", 0.1878, 0.389, 0.8061], ["O", 0.4028, 0.8683, 0.973], ["O", 0.6907, 0.2428, 0.5015], ["O", 0.6338, 0.5718, 0.7024], ["Pr", 0.9359, 0.9836, 0.5294], ["O", 0.6374, 0.0384, 0.7336], ["Pr", 0.5599, 0.0181, 0.8178], ["Be", 0.7188, 0.7061, 0.538], ["O", 0.9408, 0.5604, 0.7088], ["Pr", 0.3116, 0.306, 0.7008], ["Pr", 0.0322, 0.0662, 0.8078], ["O", 0.7513, 0.3649, 0.763], ["Be", 0.673, 0.6972, 0.697], ["O", 0.581, 0.2053, 0.7962], ["O", 0.2287, 0.6991, 0.506], ["O", 0.2186, 0.2664, 0.871], ["Pr", 0.5109, 0.4996, 0.9351], ["Pr", 0.5173, 0.3042, 0.6154], ["Be", 0.0063, 0.6549, 0.6866], ["O", 0.4674, 0.7004, 0.7795], ["O", 0.8742, 0.3919, 0.474], ["O", 0.65, 0.5846, 0.5445], ["O", 0.5855, 0.3471, 0.8996], ["O", 0.1646, 0.6085, 0.5754], ["O", 0.3853, 0.006, 0.78], ["O", 0.8911, 0.9115, 0.4641], ["O", 0.1776, 0.7102, 0.8853], ["O", 0.7531, 0.7177, 0.6628], ["O", 0.1064, 0.9149, 0.63], ["Pr", 0.8307, 0.519, 0.6501], ["Pr", 0.7413, 0.2352, 0.9257], ["O", 0.7516, 0.0413, 0.5384], ["O", 0.3667, 0.3905, 0.465], ["Pr", 0.4318, 0.6112, 0.7135], ["O", 0.856, 0.0721, 0.9333], ["O", 0.7178, 0.5495, 0.8332], ["O", 0.7996, 0.7107, 0.5821], ["O", 0.992, 0.2604, 0.8144], ["O", 0.3076, 0.317, 0.6288], ["O", 0.2611, 0.5657, 0.6696], ["O", 0.6136, 0.8035, 0.5458], ["Be", 0.322, 0.1186, 0.7599], ["O", 0.0532, 0.8045, 0.5569], ["Pr", 0.9293, 0.3132, 0.7372], ["Pr", 0.5055, 0.9637, 0.6862], ["O", 0.6481, 0.0847, 0.8821], ["O", 0.9384, 0.8917, 0.6986], ["Be", 0.5706, 0.7741, 0.7659], ["O", 0.1161, 0.0257, 0.5658], ["O", 0.0035, 0.9464, 0.8743], ["O", 0.5313, 0.1538, 0.665], ["O", 0.8394, 0.0006, 0.8136], ["O", 0.4618, 0.5823, 0.4949], ["O", 0.4626, 0.5756, 0.8739], ["O", 0.093, 0.9125, 0.7583], ["O", 0.8277, 0.321, 0.6737], ["O", 0.0939, 0.7763, 0.9544], ["Be", 0.0578, 0.3965, 0.8161], ["Be", 0.5191, 0.5415, 0.5389], ["Pr", 0.8015, 0.943, 0.8805], ["O", 0.2423, 0.0012, 0.937], ["Pr", 0.7372, 0.7301, 0.9624], ["Pr", 0.0375, 0.2844, 0.5075], ["O", 0.4424, 0.1657, 0.5687], ["O", 0.3366, 0.4869, 0.7493], ["O", 0.0964, 0.7269, 0.7093], ["O", 0.2591, 0.8254, 0.5745], ["Pr", 0.8418, 0.5916, 0.7755], ["O", 0.3952, 0.067, 0.8588], ["Pr", 0.8966, 0.8328, 0.6321], ["O", 0.5605, 0.8894, 0.6265], ["O", 0.9332, 0.643, 0.8365], ["Pr", 0.0621, 0.774, 0.8292]]}, "structure_after_r2scan": {"lattice_angstrom": [[11.782, 0.0, 0.0], [0.0, 11.782, 0.0], [0.0, 0.0, 33.154]], "sites_fractional": [["Ga", 0.9815, 0.016, 0.437], ["In", 0.2592, 0.2562, 0.4432], ["Ga", 0.9848, 0.4867, 0.447], ["In", 0.2417, 0.7628, 0.4473], ["Ga", 0.4806, 0.9692, 0.4504], ["In", 0.7603, 0.277, 0.4467], ["Ga", 0.4584, 0.5051, 0.4468], ["In", 0.7923, 0.7739, 0.4498], ["As", 0.1067, 0.3655, 0.4012], ["As", 0.3939, 0.1208, 0.4031], ["As", 0.1106, 0.8831, 0.4004], ["As", 0.3666, 0.6322, 0.3991], ["As", 0.6055, 0.388, 0.405], ["As", 0.8655, 0.1388, 0.3961], ["As", 0.6186, 0.8626, 0.4067], ["As", 0.8927, 0.6274, 0.4018], ["Ga", 0.9961, 0.2477, 0.3539], ["In", 0.2537, 0.0022, 0.3567], ["Ga", 0.0035, 0.751, 0.3556], ["In", 0.2437, 0.4944, 0.356], ["Ga", 0.5029, 0.2528, 0.3575], ["In", 0.7392, 0.9921, 0.3569], ["Ga", 0.5, 0.7489, 0.3574], ["In", 0.7496, 0.5021, 0.358], ["As", 0.1151, 0.125, 0.3109], ["As", 0.385, 0.375, 0.3109], ["As", 0.1151, 0.625, 0.3109], ["As", 0.385, 0.875, 0.3109], ["As", 0.6151, 0.125, 0.3109], ["As", 0.885, 0.375, 0.3109], ["As", 0.6151, 0.625, 0.3109], ["As", 0.885, 0.875, 0.3109], ["Ga", 0.0, 0.0, 0.2665], ["In", 0.25, 0.25, 0.2665], ["Ga", 0.0, 0.5, 0.2665], ["In", 0.25, 0.75, 0.2665], ["Ga", 0.5, 0.0, 0.2665], ["In", 0.75, 0.25, 0.2665], ["Ga", 0.5, 0.5, 0.2665], ["In", 0.75, 0.75, 0.2665], ["As", 0.1151, 0.375, 0.2221], ["As", 0.385, 0.125, 0.2221], ["As", 0.1151, 0.875, 0.2221], ["As", 0.385, 0.625, 0.2221], ["As", 0.6151, 0.375, 0.2221], ["As", 0.885, 0.125, 0.2221], ["As", 0.6151, 0.875, 0.2221], ["As", 0.885, 0.625, 0.2221], ["Ga", 0.0, 0.25, 0.1777], ["In", 0.25, 0.0, 0.1777], ["Ga", 0.0, 0.75, 0.1777], ["In", 0.25, 0.5, 0.1777], ["Ga", 0.5, 0.25, 0.1777], ["In", 0.75, 0.0, 0.1777], ["Ga", 0.5, 0.75, 0.1777], ["In", 0.75, 0.5, 0.1777], ["As", 0.1151, 0.125, 0.1333], ["As", 0.385, 0.375, 0.1333], ["As", 0.1151, 0.625, 0.1333], ["As", 0.385, 0.875, 0.1333], ["As", 0.6151, 0.125, 0.1333], ["As", 0.885, 0.375, 0.1333], ["As", 0.6151, 0.625, 0.1333], ["As", 0.885, 0.875, 0.1333], ["Ga", 0.0047, 0.9987, 0.0886], ["In", 0.2473, 0.2528, 0.088], ["Ga", 0.0063, 0.4973, 0.0878], ["In", 0.2458, 0.7543, 0.0876], ["Ga", 0.5083, 0.9908, 0.0905], ["In", 0.7465, 0.2507, 0.0867], ["Ga", 0.4989, 0.5006, 0.0861], ["In", 0.7518, 0.7475, 0.0869], ["As", 0.1197, 0.3784, 0.0401], ["As", 0.3906, 0.1176, 0.0497], ["As", 0.1351, 0.9001, 0.0422], ["As", 0.3779, 0.6278, 0.0412], ["As", 0.6092, 0.3715, 0.037], ["As", 0.8868, 0.1209, 0.0451], ["As", 0.6255, 0.8826, 0.0424], ["As", 0.8967, 0.6227, 0.0405], ["Ga", 0.9926, 0.2474, 0.0002], ["In", 0.3041, 0.012, 0.9888], ["Ga", 0.0119, 0.7763, 0.0031], ["In", 0.2522, 0.5056, 0.9914], ["Ga", 0.5182, 0.1985, 0.9995], ["In", 0.7742, 0.0042, 0.9906], ["Ga", 0.4851, 0.7717, 0.0015], ["In", 0.7892, 0.4596, 0.9993], ["Pr", 0.5355, 0.9982, 0.9257], ["O", 0.7394, 0.5275, 0.9436], ["O", 0.5093, 0.384, 0.6826], ["Pr", 0.0419, 0.9862, 0.9404], ["Pr", 0.8071, 0.9328, 0.7505], ["O", 0.1497, 0.357, 0.564], ["Be", 0.1367, 0.675, 0.9277], ["Be", 0.1776, 0.7302, 0.5525], ["O", 0.9938, 0.4596, 0.783], ["Be", 0.1434, 0.8947, 0.5804], ["O", 0.6858, 0.2067, 0.5815], ["Pr", 0.4749, 0.2354, 0.506], ["O", 0.2306, 0.9331, 0.8292], ["O", 0.5121, 0.3964, 0.546], ["Be", 0.5861, 0.4691, 0.6619], ["Pr", 0.2123, 0.7385, 0.6437], ["O", 0.9005, 0.4504, 0.5879], ["O", 0.5074, 0.8655, 0.8724], ["Pr", 0.2632, 0.4996, 0.5248], ["O", 0.9579, 0.1167, 0.7408], ["O", 0.0256, 0.1023, 0.4804], ["O", 0.9283, 0.768, 0.7658], ["O", 0.4167, 0.2266, 0.7519], ["Be", 0.0156, 0.8173, 0.7326], ["O", 0.0086, 0.644, 0.6411], ["Pr", 0.6024, 0.7062, 0.8497], ["O", 0.6453, 0.1339, 0.9763], ["O", 0.0804, 0.1913, 0.9593], ["Pr", 0.4183, 0.7694, 0.5285], ["Pr", 0.8572, 0.5365, 0.8829], ["Pr", 0.142, 0.5327, 0.7426], ["O", 0.8957, 0.8659, 0.9818], ["O", 0.2492, 0.2322, 0.5055], ["O", 0.557, 0.679, 0.9652], ["Be", 0.464, 0.2584, 0.7929], ["Pr", 0.4107, 0.2443, 0.8907], ["O", 0.6044, 0.7785, 0.72], ["Pr", 0.6598, 0.3581, 0.8276], ["Pr", 0.8742, 0.2045, 0.6164], ["O", 0.069, 0.1489, 0.6315], ["O", 0.3497, 0.8044, 0.6942], ["Pr", 0.3463, 0.5298, 0.817], ["Pr", 0.9618, 0.6199, 0.5501], ["O", 0.8184, 0.6986, 0.5043], ["Pr", 0.7231, 0.4011, 0.5514], ["Be", 0.757, 0.169, 0.5376], ["O", 0.0697, 0.499, 0.4943], ["Pr", 0.1346, 0.357, 0.9216], ["O", 0.2458, 0.1559, 0.8023], ["O", 0.512, 0.0329, 0.4989], ["O", 0.3784, 0.8598, 0.4655], ["Pr", 0.6105, 0.6893, 0.6058], ["O", 0.1188, 0.3695, 0.6994], ["O", 0.0194, 0.4121, 0.8669], ["Pr", 0.5956, 0.0006, 0.5648], ["O", 0.2583, 0.1054, 0.7183], ["O", 0.6928, 0.9088, 0.9437], ["O", 0.7671, 0.734, 0.8917], ["O", 0.4265, 0.1537, 0.9558], ["Be", 0.9406, 0.3148, 0.8514], ["Pr", 0.2378, 0.1805, 0.5777], ["O", 0.4419, 0.6138, 0.5715], ["Be", 0.0484, 0.0299, 0.6092], ["Pr", 0.2798, 0.8478, 0.7612], ["Be", 0.3122, 0.0446, 0.8221], ["O", 0.6506, 0.449, 0.6219], ["O", 0.2153, 0.6762, 0.791], ["O", 0.8851, 0.2206, 0.5458], ["Pr", 0.1462, 0.4435, 0.6283], ["O", 0.8206, 0.3254, 0.8671], ["Be", 0.2242, 0.2741, 0.824], ["O", 0.885, 0.3334, 0.971], ["O", 0.3385, 0.4102, 0.9455], ["O", 0.4449, 0.3494, 0.825], ["O", 0.652, 0.8305, 0.7954], ["Pr", 0.086, 0.0418, 0.6949], ["Pr", 0.3088, 0.8654, 0.8884], ["Pr", 0.6147, 0.2298, 0.7238], ["O", 0.9113, 0.0084, 0.6047], ["O", 0.1395, 0.5508, 0.945], ["O", 0.1929, 0.3951, 0.8067], ["O", 0.4116, 0.8771, 0.9694], ["O", 0.6871, 0.2463, 0.5027], ["O", 0.5967, 0.5913, 0.6777], ["Pr", 0.9408, 0.977, 0.5294], ["O", 0.6417, 0.0328, 0.7329], ["Pr", 0.566, 0.0145, 0.8157], ["Be", 0.7194, 0.7007, 0.5362], ["O", 0.94, 0.5518, 0.7099], ["Pr", 0.3116, 0.31, 0.7012], ["Pr", 0.0396, 0.0653, 0.8072], ["O", 0.7466, 0.363, 0.761], ["Be", 0.665, 0.6996, 0.691], ["O", 0.5835, 0.2015, 0.7956], ["O", 0.227, 0.6973, 0.5069], ["O", 0.2302, 0.2762, 0.8713], ["Pr", 0.5162, 0.5035, 0.9333], ["Pr", 0.511, 0.283, 0.616], ["Be", 0.0046, 0.6469, 0.6879], ["O", 0.4752, 0.6899, 0.7798], ["O", 0.8811, 0.3875, 0.4718], ["O", 0.6504, 0.5797, 0.5421], ["O", 0.5879, 0.3399, 0.9022], ["O", 0.1652, 0.606, 0.5764], ["O", 0.3901, 0.0086, 0.7792], ["O", 0.8985, 0.9067, 0.4635], ["O", 0.1839, 0.7142, 0.8859], ["O", 0.7678, 0.7119, 0.6653], ["O", 0.1055, 0.9124, 0.6307], ["Pr", 0.8327, 0.5141, 0.6498], ["Pr", 0.7505, 0.2319, 0.9244], ["O", 0.7581, 0.0373, 0.5336], ["O", 0.3689, 0.3865, 0.465], ["Pr", 0.4257, 0.6164, 0.711], ["O", 0.8607, 0.0686, 0.9325], ["O", 0.7211, 0.5461, 0.8312], ["O", 0.8006, 0.7034, 0.5823], ["O", 0.003, 0.2579, 0.8167], ["O", 0.3035, 0.3086, 0.6293], ["O", 0.263, 0.5616, 0.6694], ["O", 0.6145, 0.7997, 0.5432], ["Be", 0.3256, 0.1225, 0.7594], ["O", 0.0516, 0.8012, 0.5587], ["Pr", 0.9301, 0.3139, 0.7365], ["Pr", 0.5115, 0.9549, 0.6852], ["O", 0.6585, 0.0849, 0.8786], ["O", 0.9422, 0.8907, 0.6982], ["Be", 0.5745, 0.7673, 0.7652], ["O", 0.116, 0.0218, 0.5665], ["O", 0.0089, 0.9425, 0.8728], ["O", 0.5309, 0.1415, 0.6646], ["O", 0.8452, 0.0021, 0.8128], ["O", 0.4556, 0.5798, 0.496], ["O", 0.4687, 0.5775, 0.8726], ["O", 0.0964, 0.9114, 0.7575], ["O", 0.8381, 0.3186, 0.6727], ["O", 0.0839, 0.7694, 0.9541], ["Be", 0.0629, 0.3942, 0.8171], ["Be", 0.5175, 0.538, 0.5394], ["Pr", 0.8085, 0.9412, 0.8788], ["O", 0.2365, 0.9961, 0.9325], ["Pr", 0.7458, 0.7292, 0.9603], ["Pr", 0.0331, 0.2877, 0.5095], ["O", 0.4339, 0.1523, 0.5683], ["O", 0.338, 0.4808, 0.7474], ["O", 0.0951, 0.7205, 0.7094], ["O", 0.259, 0.821, 0.5756], ["Pr", 0.8514, 0.5922, 0.777], ["O", 0.4031, 0.0694, 0.8584], ["Pr", 0.9047, 0.8247, 0.632], ["O", 0.5706, 0.8821, 0.625], ["O", 0.9422, 0.6401, 0.8364], ["Pr", 0.0696, 0.7741, 0.8292]]}, "definitions": "The barrier for holes is the channel's valence edge less the insulator's, and that for electrons is the insulator's conduction edge less the channel's. By our own rule, the glass's valence edge passes over one filled level for every 20 anions, which in oxides usually puts it 0.2 to 0.7 eV under the highest, and with nitrogen can put it further. Its conduction edge passes over up to as many empty levels that are spread over fewer than ten atoms.", "run_times": ["r²SCAN and HSE06 on the channel's crystal in our DFT code (8 atoms): 279 s on 16 vCPUs (AMD EPYC).", "melt, quench and vibrations of the glass with PET-MAD, 6 runs (101 atoms): 842 to 1,648 s each on 4 vCPUs (AMD EPYC, Intel Xeon).", "r²SCAN relaxation of the glass in our DFT code, 6 runs (101 atoms): 229 to 1,074 s each on 16 vCPUs (AMD EPYC, Intel Xeon).", "levels of the glass in our DFT code, once with HSE06 and twice with dielectric-dependent PBE0, 6 runs (101 atoms): 242 to 368 s each on 16 vCPUs (Intel Xeon).", "melt and quench of the insulator on the channel with PET-MAD, 10 runs (241 atoms): 451 to 1,499 s each on 16 vCPUs (AMD EPYC, Intel Xeon).", "r²SCAN relaxation of the stack in our DFT code, 10 runs (241 atoms): 397 to 1,358 s each on 16 vCPUs (AMD EPYC, Intel Xeon)."]}